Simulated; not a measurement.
{"material": "amorphous SiO₂/largely crystalline HfO₂ with an oxide layer of 75% Th and 25% Ge", "family": "dipole layers between amorphous silica and largely crystalline hafnia", "design": {"dopant": "Ge", "codopant": "Th", "share": 75}, "added_cations_1e14_per_cm2": {"Ge": 1.81, "Th": 5.44}, "method": "Learned potentials made this structure. NEP89 quenched the two films, and PET-MAD relaxed them, and then, with every mass set to 25 u, melted the middle of the stack at 5000 K, held it at 3200 K for 4.5 ps, cooled it to 1400 K in 9 ps and then to 100 K, and relaxed it. r²SCAN at 500 eV (PAW, Γ point, dipole correction) then relaxed it for up to 12 steps, towards 0.12 eV/Å. Atoms tagged 0 stayed where the potentials put them, and those tagged 2 moved as one body. The undoped stacks' and crystalline oxides' values were calculated beforehand in the DFT code, with the same PAW files. A threshold shift is the vacuum step of a blank, which is the same stack with a layer of HfO₂, less this stack's.", "check_against_measurements": "This method missed its check: for six elements, differences between mean shifts were 0.32 V off, where 0.25 was allowed and predicting no change gives 0.44. That supports a large change's direction, and not its size. The other quantities are unchecked. No measured shift was compared for Ge. No measured shift was compared for Th.", "limits": "There is no silicon channel, gate metal or fixed charge, and the layer was put at the interface by hand. The potentials have no explicit long-range electrostatics. PET-MAD's energies favour large dipoles more than r²SCAN's do, so it probably exaggerates differences between layers. The slab's free faces can set its gap. The melt's height is fixed by an assumed volume for each oxide, which the added thickness mostly repeats.", "note": "This is one small glass. Its step scatters from glass to glass by 0.6 to 1.2 V, depending on the layer, so only the mean of many is a prediction. A state's shares are as the DFT code divides it among the atoms, and another division would give other shares.", "zero_of_the_shifts": "The blank only adds HfO₂ to HfO₂, which should shift nothing, yet its vacuum step lies 0.26 ± 0.05 V from that of the stack with no layer, for an unknown cause. So the zero of these shifts is unsure by about that much, and those from the blank were mostly more negative than the measured ones.", "threshold_shift_of_all_cells_V": {"mean": -0.305, "standard_error": 0.062, "cells": 126, "mean_from_the_stack_with_no_layer": -0.036}, "r2SCAN": {"vacuum_step_hafnia_less_silica_eV": -1.708, "slab_gap_eV": 4.156, "highest_filled_state_shares": {"Si": 0.01, "O": 0.95, "Hf": 0.02, "Th": 0.01, "Ge": 0.0}, "lowest_empty_state_shares": {"Si": 0.0, "O": 0.4, "Hf": 0.6, "Th": 0.0, "Ge": 0.0}, "threshold_shift_V": -0.205, "largest_force_left_eV_per_angstrom": 0.107, "dopants": {"Ge": {"effective_coordination_number": 4.3, "oxygen_bond_angstrom": 1.788, "share_of_its_oxygens_on_Si": 0.11, "share_of_its_oxygens_on_Hf": 0.33}, "Th": {"effective_coordination_number": 5.58, "oxygen_bond_angstrom": 2.33, "share_of_its_oxygens_on_Si": 0.37, "share_of_its_oxygens_on_Hf": 0.48}}, "Si_O_Si_bridges": 42, "oxygens_on_one_Si": 12, "O_O_bonds": 0}, "structure_from_the_learned_potentials": {"cell_angstrom": [10.5, 10.5, 30.0], "elements": "Si Si O O O O Si Si O Si Si Si O O Si O O O O O Si Si Si O Si Si O O Si Si O Si O O O O O Si Si O O O O O O O O O O O Si O Si O O O Si O O O Si O O O O O O O O Si Si O O O O O O O O Hf Hf O Hf Hf O O Hf O O Hf Hf O O O Hf O O O O O O O Hf O O Hf Hf Hf Hf O O Hf Hf O O O Hf Hf O O O O O O Hf O O Hf Hf O O O O Hf O O Hf O O O Hf O Hf O O O Th Th O Th O O O O O O Th O Ge O O O O Ge O O Th Th", "tags": "010100010111011111010101011000001110111100011011101101011010000110011010122222112222222112211212121211111112222112212221112122121212211111221111111111111111111111111111", "positions_angstrom": [[0.085, 1.847, 6.464], [1.028, 8.082, 9.451], [5.733, 1.923, 9.127], [3.85, 3.722, 12.541], [9.48, 2.924, 5.833], [9.494, 8.159, 6.404], [8.336, 3.964, 6.46], [2.364, 8.893, 12.173], [6.788, 7.422, 6.174], [7.008, 0.97, 13.067], [6.768, 2.346, 10.31], [3.598, 8.939, 15.805], [6.843, 3.628, 5.885], [3.741, 5.853, 10.846], [4.621, 7.161, 11.138], [5.806, 0.86, 14.186], [4.29, 7.757, 15.009], [10.171, 4.482, 12.711], [8.656, 5.58, 6.356], [5.958, 6.523, 11.754], [0.212, 9.227, 6.755], [0.326, 3.735, 11.472], [4.4, 2.756, 8.732], [9.984, 3.658, 10.09], [8.275, 7.118, 6.836], [8.8, 7.272, 9.904], [1.437, 8.714, 10.875], [4.267, 8.167, 5.393], [3.259, 9.254, 6.143], [3.869, 7.798, 8.511], [1.657, 8.867, 6.032], [5.261, 3.991, 6.146], [2.309, 0.051, 12.361], [8.244, 6.035, 10.768], [1.778, 8.159, 13.466], [4.216, 2.88, 5.521], [4.395, 9.364, 17.156], [8.92, 9.222, 12.182], [7.007, 5.265, 11.482], [3.64, 3.299, 10.008], [1.594, 2.156, 5.915], [10.28, 0.24, 6.268], [2.362, 7.375, 8.939], [4.879, 7.949, 9.752], [3.86, 8.295, 12.03], [8.092, 7.309, 8.456], [6.333, 1.601, 11.707], [8.102, 1.86, 16.421], [8.24, 1.835, 9.808], [3.715, 9.208, 7.714], [0.804, 0.825, 12.636], [8.637, 8.715, 10.646], [5.203, 6.975, 6.072], [6.608, 3.97, 10.566], [8.313, 3.641, 8.041], [0.002, 9.308, 14.995], [1.002, 8.048, 14.886], [0.012, 2.103, 8.066], [10.38, 6.983, 9.671], [4.516, 6.73, 7.512], [3.172, 1.799, 6.192], [5.078, 5.465, 5.446], [3.427, 1.845, 7.803], [0.609, 6.496, 15.08], [1.678, 4.531, 11.135], [3.462, 0.288, 5.636], [4.916, 3.97, 7.759], [7.362, 4.798, 12.955], [8.139, 1.967, 13.655], [9.313, 2.744, 8.934], [3.255, 4.352, 11.171], [0.502, 9.185, 8.374], [10.028, 0.751, 19.901], [4.411, 4.171, 22.794], [1.935, 2.415, 24.552], [4.744, 5.92, 24.606], [9.994, 2.413, 24.607], [1.935, 5.918, 24.553], [9.352, 4.007, 15.315], [9.561, 5.966, 18.774], [3.301, 9.417, 23.079], [7.184, 9.419, 24.551], [5.889, 7.666, 24.181], [0.637, 4.163, 24.182], [4.411, 0.668, 22.795], [1.883, 7.668, 22.593], [0.636, 7.664, 24.18], [7.171, 8.894, 16.676], [10.363, 10.352, 17.535], [0.64, 0.664, 24.182], [8.552, 9.416, 23.079], [3.005, 9.404, 20.961], [6.315, 3.702, 15.229], [9.664, 0.665, 22.794], [4.194, 2.165, 19.131], [7.134, 7.664, 22.593], [3.188, 10.465, 15.216], [1.935, 9.416, 24.552], [0.521, 9.277, 20.635], [7.185, 5.919, 24.553], [6.918, 6.61, 15.055], [5.882, 5.624, 20.1], [7.223, 4.156, 20.469], [8.393, 4.195, 18.863], [5.299, 7.987, 19.612], [1.56, 7.52, 20.409], [1.988, 4.208, 20.498], [3.3, 5.92, 23.079], [5.886, 0.666, 24.181], [4.743, 9.417, 24.606], [7.181, 2.416, 24.551], [3.922, 9.374, 19.173], [9.557, 9.379, 19.136], [9.994, 5.914, 24.604], [1.884, 4.167, 22.596], [8.807, 6.348, 16.85], [8.55, 2.414, 23.08], [8.551, 5.915, 23.079], [4.741, 2.42, 24.607], [7.995, 9.414, 20.862], [3.062, 2.336, 20.996], [5.916, 2.643, 20.082], [9.661, 4.162, 22.795], [8.283, 2.408, 20.98], [3.301, 2.419, 23.079], [7.133, 0.666, 22.595], [0.868, 2.712, 19.836], [5.886, 4.168, 24.182], [1.079, 0.202, 15.978], [7.131, 4.168, 22.596], [8.363, 5.928, 20.913], [1.884, 0.669, 22.594], [9.662, 7.666, 22.792], [6.982, 7.472, 20.494], [4.887, 1.932, 17.319], [3.122, 6.002, 20.896], [7.098, 0.821, 20.457], [3.502, 4.131, 19.078], [4.412, 7.669, 22.792], [9.994, 9.414, 24.606], [1.443, 0.721, 20.536], [0.584, 5.691, 20.336], [4.278, 6.083, 18.826], [5.783, 6.308, 17.373], [5.34, 0.284, 19.532], [0.82, 2.176, 11.778], [6.366, 0.406, 16.808], [4.921, 5.504, 15.256], [7.886, 0.496, 18.649], [8.972, 5.944, 14.021], [3.317, 5.506, 16.828], [2.884, 7.593, 18.853], [0.189, 7.678, 18.801], [0.333, 4.63, 17.862], [1.059, 1.275, 14.173], [2.707, 0.624, 18.925], [9.706, 2.275, 18.242], [8.146, 7.672, 18.917], [7.926, 3.003, 15.084], [3.202, 3.358, 15.108], [2.018, 8.532, 16.141], [9.235, 7.901, 13.018], [0.91, 2.148, 16.672], [7.261, 7.165, 16.735], [10.125, 10.331, 12.233], [7.61, 10.018, 12.719], [3.723, 1.825, 13.772], [1.348, 4.353, 16.0]]}, "structure_after_r2SCAN": {"cell_angstrom": [10.5, 10.5, 30.0], "elements": "Si Si O O O O Si Si O Si Si Si O O Si O O O O O Si Si Si O Si Si O O Si Si O Si O O O O O Si Si O O O O O O O O O O O Si O Si O O O Si O O O Si O O O O O O O O Si Si O O O O O O O O Hf Hf O Hf Hf O O Hf O O Hf Hf O O O Hf O O O O O O O Hf O O Hf Hf Hf Hf O O Hf Hf O O O Hf Hf O O O O O O Hf O O Hf Hf O O O O Hf O O Hf O O O Hf O Hf O O O Th Th O Th O O O O O O Th O Ge O O O O Ge O O Th Th", "tags": "010100010111011111010101011000001110111100011011101101011010000110011010122222112222222112211212121211111112222112212221112122121212211111221111111111111111111111111111", "positions_angstrom": [[0.085, 1.847, 6.464], [1.014, 8.063, 9.446], [5.733, 1.923, 9.127], [3.958, 3.448, 12.52], [9.48, 2.924, 5.833], [9.494, 8.159, 6.404], [8.336, 3.964, 6.46], [2.314, 8.807, 12.206], [6.788, 7.422, 6.174], [7.019, 0.835, 13.063], [6.777, 2.293, 10.324], [3.608, 8.688, 15.806], [6.843, 3.628, 5.885], [3.65, 5.78, 11.083], [4.567, 7.097, 11.186], [5.816, 0.74, 14.189], [4.28, 7.522, 14.97], [9.967, 4.344, 12.706], [8.656, 5.58, 6.356], [5.96, 6.504, 11.695], [0.212, 9.227, 6.755], [0.25, 3.587, 11.554], [4.4, 2.756, 8.732], [10.05, 3.605, 10.091], [8.275, 7.118, 6.836], [8.797, 7.187, 9.91], [1.406, 8.667, 10.891], [4.267, 8.167, 5.393], [3.259, 9.254, 6.143], [3.869, 7.798, 8.511], [1.657, 8.867, 6.032], [5.261, 3.991, 6.146], [2.257, -0.039, 12.444], [8.236, 5.92, 10.726], [1.725, 8.018, 13.473], [4.216, 2.88, 5.521], [4.422, 9.022, 17.176], [8.885, 9.024, 12.296], [6.995, 5.23, 11.511], [3.59, 3.344, 9.96], [1.594, 2.156, 5.915], [10.28, 0.24, 6.268], [2.362, 7.375, 8.939], [4.822, 7.868, 9.79], [3.831, 8.263, 12.062], [8.092, 7.309, 8.456], [6.395, 1.457, 11.685], [8.145, 1.511, 16.426], [8.25, 1.823, 9.796], [3.715, 9.208, 7.714], [0.725, 0.677, 12.772], [8.64, 8.583, 10.736], [5.203, 6.975, 6.072], [6.6, 3.895, 10.644], [8.313, 3.641, 8.041], [0.001, 9.108, 15.099], [0.992, 7.85, 14.915], [0.012, 2.103, 8.066], [10.381, 6.939, 9.642], [4.516, 6.73, 7.512], [3.172, 1.799, 6.192], [5.078, 5.465, 5.446], [3.427, 1.845, 7.803], [0.642, 6.29, 15.124], [1.68, 4.312, 11.437], [3.462, 0.288, 5.636], [4.916, 3.97, 7.759], [7.225, 4.823, 13.034], [8.166, 1.818, 13.657], [9.313, 2.744, 8.934], [3.258, 4.218, 11.275], [0.502, 9.185, 8.374], [9.854, 0.358, 19.956], [4.259, 3.777, 22.793], [1.783, 2.021, 24.55], [4.592, 5.526, 24.604], [9.842, 2.019, 24.605], [1.783, 5.524, 24.551], [9.473, 3.716, 15.41], [9.469, 5.562, 18.916], [3.149, 9.023, 23.078], [7.032, 9.025, 24.549], [5.737, 7.272, 24.179], [0.485, 3.768, 24.18], [4.259, 0.274, 22.794], [1.732, 7.274, 22.592], [0.484, 7.27, 24.179], [7.326, 8.638, 16.779], [10.327, 10.065, 17.612], [0.488, 0.269, 24.18], [8.4, 9.022, 23.077], [2.855, 9.023, 20.96], [6.485, 3.532, 15.366], [9.512, 0.271, 22.792], [4.064, 1.787, 19.128], [6.982, 7.27, 22.592], [3.241, 10.235, 15.267], [1.783, 9.022, 24.55], [0.37, 8.918, 20.668], [7.033, 5.525, 24.552], [6.973, 6.455, 15.238], [5.756, 5.233, 20.1], [7.082, 3.761, 20.464], [8.284, 3.809, 18.877], [5.131, 7.613, 19.66], [1.438, 7.18, 20.44], [1.811, 3.848, 20.458], [3.148, 5.526, 23.078], [5.734, 0.272, 24.18], [4.591, 9.022, 24.604], [7.03, 2.022, 24.549], [3.788, 9.014, 19.163], [9.416, 9.049, 19.137], [9.842, 5.52, 24.602], [1.732, 3.773, 22.594], [8.85, 5.975, 16.954], [8.398, 2.019, 23.078], [8.399, 5.52, 23.077], [4.589, 2.026, 24.606], [7.85, 9.006, 20.842], [2.944, 1.952, 20.986], [5.791, 2.274, 20.052], [9.509, 3.768, 22.794], [8.135, 2.027, 20.992], [3.149, 2.025, 23.077], [6.982, 0.272, 22.593], [0.67, 2.293, 20.027], [5.734, 3.774, 24.181], [1.097, -0.03, 16.104], [6.979, 3.774, 22.594], [8.226, 5.548, 20.914], [1.732, 0.275, 22.593], [9.51, 7.271, 22.79], [6.803, 7.07, 20.508], [4.804, 1.529, 17.332], [2.995, 5.608, 20.888], [6.946, 0.44, 20.457], [3.319, 3.73, 19.032], [4.26, 7.274, 22.791], [9.842, 9.02, 24.604], [1.308, 0.321, 20.552], [0.433, 5.378, 20.508], [4.157, 5.74, 18.815], [5.779, 6.036, 17.448], [5.154, -0.085, 19.664], [0.626, 2.011, 11.9], [6.347, 0.074, 16.736], [5.062, 5.318, 15.278], [7.736, 0.185, 18.653], [8.952, 5.734, 14.177], [3.37, 5.289, 16.904], [2.73, 7.247, 18.856], [0.013, 7.318, 18.888], [0.386, 4.275, 18.16], [1.036, 1.082, 14.314], [2.551, 0.234, 18.888], [9.628, 1.929, 18.318], [7.935, 7.243, 18.889], [8.036, 2.739, 15.169], [3.163, 3.294, 15.094], [2.036, 8.309, 16.169], [9.17, 7.697, 13.132], [0.938, 1.904, 16.827], [7.331, 6.898, 16.984], [10.099, 10.12, 12.398], [7.571, 9.847, 12.798], [3.697, 1.645, 13.854], [1.404, 4.135, 16.222]]}, "run_times": ["melt and quench of 2 cells with the learned potential PET-MAD, 64 runs (168 atoms): 3,576 to 6,918 s each on 4 vCPUs (AMD EPYC, Intel Xeon).", "r²SCAN relaxation, 127 runs (168 atoms): 183 to 1,219 s each on 16 vCPUs (AMD EPYC, Intel Xeon).", "HSE06 single point, 4 runs (168 atoms): 518 to 1,259 s each on 16 vCPUs (AMD EPYC, Intel Xeon)."]}